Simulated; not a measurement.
{"material": "Pm-3m NbRh₃(100) on P4/mmm CuAu(001)", "family": "joints between two conductors", "design": {"substrate": "CuAu", "film": "NbRh3", "fit": 1}, "method": "One abrupt interface between two stoichiometric slabs in vacuum, at 0 K, with the film strained to the substrate. Indices are on the axes of each space group's standard setting. Each crystal was relaxed beforehand in r²SCAN+rVV10 in VASP. The learned potential PET-MAD ranked its faces and endings, and with D3 chose the arrangement, and but for magnetic metals and some other magnets set the film's thinning and inner displacements and each slab's far face, which DFT holds as they are. r²SCAN+rVV10 in our DFT code (PAW, 480 eV, dipole correction) relaxed up to 6 Å on each side of the interface, and the same atoms of each slab alone, for up to three pairs of endings. The values are those of the pair with the highest work of separation less the cost of its two cuts, which is the potential's less what the bare slabs gain in DFT.", "check_against_measurements": {"summary": "The works were compared with published values for 30 pairs. The 6 pairs of solid elements, whose values rest on estimated surface energies, were 0.27 J/m² off (root mean square), but the 24 of a metal on a carbide, nitride or boride, mostly measured as liquid drops and then raised by 28% (the median by which the solid metals' calculated surface energies exceed their liquids' measured surface tensions), were 1.3 J/m² too high on average, and their differences hardly beat predicting none (1.15 against 1.26 J/m²). The work functions of 41 faces, nearly all of elements, were 0.31 eV off, and 0.11 eV too low on average. Works between other compounds, and the distance, are unchecked. About a fifth of the library was added after this comparison: most of its magnets, ordered alloys and semimetals, every crystal of over 24 atoms, and those with Pr, Nd or a noble gas.", "properties": {"work of separation": {"bar": "missed, with an error in a change of 1.18 J/m², against a bar of 0.45 and 1.44 for predicting no change", "least_change_taken_as_resolved": "1.45 J/m²"}, "contact potential": {"bar": "missed, with an error in a change of 0.41 eV, against a bar of 0.30 and 0.82 for predicting no change", "least_change_taken_as_resolved": "0.45 eV"}}}, "warnings": ["Nothing tests how far the two crystals would react in time, or whether this interface could be grown. Other faces, endings or oxygen contents can give very different values."], "caution": "Some of these results are doubtful; see the notes after them.", "substrate": {"formula": "CuAu", "space_group": "P4/mmm", "face": "(001)", "cells_in_the_ending": 1, "outer_planes_before_relaxing": "Cu, Au at 1.7 Å", "on_the_relaxed_bare_face": "each element's outermost atom lies at a depth of 0.0 Å for Cu and 1.4 Å for Au", "bare_work_function_eV": 4.37}, "film": {"formula": "NbRh3", "space_group": "Pm-3m", "face": "(100)", "cells_in_the_ending": 1, "outer_planes_before_relaxing": "NbRh, Rh₂ at 1.9 Å", "on_the_relaxed_bare_face": "each element's outermost atom lies at a depth of 0.0 Å for Rh and 0.2 Å for Nb", "note": "The lattice lengths are the unstrained crystal's, and the bare levels the strained film's.", "bare_work_function_eV": 4.89}, "fit": "5 cells of NbRh₃(100) on 9 of CuAu(001), with [02-1] along [100], in 75.6 Å² and 132 atoms; the film is strained by +0.7% and +0.7% in the plane and −0.6% along its normal", "values": {"work_of_separation_J_per_m2": 4.2, "shortest_distance_across_A": 2.56, "contact_potential_eV": 0.52}, "standard_errors": {}, "definitions": {"work_of_separation_J_per_m2": "The energy to part the interface into two relaxed slabs, with the film still strained.", "shortest_distance_across_A": "The shortest distance between an atom of the substrate and one of the film.", "contact_potential_eV": "The film's work function less the substrate's, on the bare faces that join."}, "search": ["the learned potential PET-MAD, with D3's dispersion, relaxed 32 placings of 4 pairs of endings, and has a work of separation of 4.64 J/m² for this one", "CuAu ends, before relaxing and in one cell of its face, in Cu, Au at 1.7 Å", "NbRh₃ ends, before relaxing and in one cell of its face, in NbRh, Rh₂ at 1.9 Å"], "other_endings": ["in the same DFT with NbRh₃ ending in Rh₂, NbRh at 1.9 Å, which ranks 0.39 J/m² behind: contact potential +0.30 eV and work of separation 3.81 J/m², with a bare work function of 4.68 eV for NbRh₃ and Rh–Cu nearest across (its joined cell's furthest atom, of Au, moved 1.61 Å; less sure, for a rearranged joined cell)", "in the same DFT with CuAu ending in Au, Cu at 1.7 Å, which ranks 0.83 J/m² behind: contact potential −0.12 eV and work of separation 3.36 J/m², with a bare work function of 5.01 eV for CuAu and Rh–Au nearest across (its joined cell's furthest atom, of Au, moved 1.04 Å)"], "bonding": "shortest distance across 2.56 Å (Rh–Cu, the film's atom first); contacts within 1.17 times their covalent radii and 0.7 Å of both atoms' shortest: Rh–Cu 23.8 per nm² at 2.56–2.74 Å, Nb–Cu 23.8 per nm² at 2.64–2.82 Å, Rh–Au 2.6 per nm² at 2.86–2.87 Å, Nb–Au 2.6 per nm² at 2.92–2.93 Å", "structure": {"cell_A": [[8.694, 0.0, 0.0], [0.0, 8.694, 0.0], [0.0, 0.0, 38.4]], "symbols": "Au Cu Au Cu Au Cu Au Cu Au Cu Au Cu Au Cu Au Cu Au Cu Au Cu Au Cu Au Cu Au Cu Au Cu Au Cu Au Cu Au Cu Au Cu Au Cu Au Cu Au Cu Au Cu Au Cu Au Cu Au Cu Au Cu Au Cu Au Cu Au Cu Au Cu Au Cu Au Cu Au Cu Au Cu Au Cu Au Cu Rh Rh Nb Rh Rh Rh Nb Rh Rh Rh Nb Rh Rh Rh Nb Rh Rh Rh Nb Rh Rh Rh Nb Rh Rh Rh Nb Rh Rh Rh Nb Rh Rh Rh Nb Rh Rh Rh Nb Rh Rh Rh Nb Rh Rh Rh Nb Rh Rh Rh Nb Rh Rh Rh Nb Rh Rh Rh Nb Rh", "substrate_atoms": 72, "positions_from_the_learned_potential_A": [[1.45, 1.45, 7.48], [8.69, 8.69, 9.13], [1.45, 1.45, 10.85], [0.0, 0.0, 12.55], [1.45, 1.45, 14.27], [0.02, 0.01, 15.95], [1.6, 1.61, 17.74], [0.18, 0.73, 19.67], [1.45, 4.34, 7.48], [8.69, 2.9, 9.13], [1.45, 4.35, 10.85], [0.0, 2.9, 12.55], [1.45, 4.35, 14.27], [0.02, 2.98, 15.97], [1.4, 4.49, 17.55], [1.12, 3.35, 19.74], [1.45, 7.24, 7.48], [8.69, 5.79, 9.13], [1.45, 7.25, 10.85], [0.0, 5.8, 12.55], [1.45, 7.24, 14.27], [8.62, 5.82, 15.99], [1.29, 7.4, 17.76], [8.25, 6.92, 19.73], [4.35, 1.45, 7.48], [2.9, 8.69, 9.13], [4.35, 1.45, 10.85], [2.9, 0.0, 12.55], [4.35, 1.45, 14.27], [2.9, 8.69, 16.02], [4.52, 1.29, 17.76], [2.91, 0.0, 19.56], [4.35, 4.34, 7.48], [2.9, 2.9, 9.13], [4.35, 4.35, 10.85], [2.9, 2.9, 12.55], [4.35, 4.35, 14.27], [2.92, 2.86, 15.94], [4.38, 4.2, 17.55], [3.68, 2.73, 19.67], [4.35, 7.24, 7.48], [2.9, 5.79, 9.13], [4.35, 7.25, 10.85], [2.9, 5.8, 12.55], [4.35, 7.24, 14.27], [2.87, 5.83, 15.94], [4.21, 7.08, 17.74], [2.14, 5.96, 19.66], [7.24, 1.45, 7.48], [5.8, 8.69, 9.13], [7.25, 1.45, 10.85], [5.8, 0.0, 12.55], [7.24, 1.45, 14.27], [5.77, 8.68, 15.95], [7.41, 1.51, 17.56], [5.64, 7.95, 19.67], [7.24, 4.34, 7.48], [5.8, 2.9, 9.13], [7.25, 4.35, 10.85], [5.8, 2.9, 12.55], [7.24, 4.35, 14.27], [5.87, 2.88, 15.99], [7.27, 4.35, 19.39], [6.26, 1.77, 19.74], [7.24, 7.24, 7.48], [5.8, 5.79, 9.13], [7.25, 7.25, 10.85], [5.8, 5.8, 12.55], [7.24, 7.24, 14.27], [5.78, 5.71, 15.98], [7.09, 7.18, 17.56], [4.7, 5.34, 19.73], [4.65, 5.21, 30.92], [2.04, 6.08, 30.92], [3.78, 6.95, 29.18], [2.91, 4.34, 29.14], [4.65, 5.22, 27.21], [2.04, 6.08, 27.21], [3.78, 6.95, 25.37], [2.91, 4.34, 25.31], [4.65, 5.23, 23.38], [2.05, 6.08, 23.39], [3.78, 6.99, 21.58], [2.91, 4.34, 21.48], [6.39, 1.74, 30.92], [3.78, 2.6, 30.92], [5.52, 3.48, 29.18], [4.65, 0.87, 29.14], [6.39, 1.74, 27.21], [3.78, 2.61, 27.21], [5.52, 3.48, 25.36], [4.65, 0.87, 25.32], [6.37, 1.75, 23.39], [3.77, 2.61, 23.39], [5.51, 3.52, 21.59], [4.6, 0.89, 21.45], [1.17, 3.48, 30.92], [7.26, 4.34, 30.92], [0.3, 5.22, 29.18], [8.13, 2.61, 29.14], [1.17, 3.48, 27.21], [7.26, 4.35, 27.21], [0.31, 5.22, 25.36], [8.12, 2.61, 25.31], [1.17, 3.47, 23.38], [7.26, 4.35, 23.38], [0.31, 5.17, 21.58], [8.09, 2.56, 21.45], [2.91, 8.69, 30.92], [0.31, 0.87, 30.92], [2.04, 1.74, 29.18], [1.17, 7.82, 29.14], [2.91, 8.69, 27.21], [0.3, 0.87, 27.21], [2.04, 1.74, 25.37], [1.17, 7.82, 25.32], [2.91, 8.69, 23.41], [0.3, 0.86, 23.39], [2.03, 1.7, 21.58], [1.22, 7.8, 21.45], [8.13, 6.95, 30.92], [5.52, 7.82, 30.92], [7.26, 8.69, 29.18], [6.39, 6.08, 29.14], [8.13, 6.95, 27.21], [5.52, 7.82, 27.21], [7.26, 8.69, 25.36], [6.39, 6.08, 25.31], [8.15, 6.94, 23.39], [5.52, 7.83, 23.39], [7.26, 0.0, 21.63], [6.42, 6.12, 21.45]], "relaxed_positions_A": [[1.45, 1.45, 7.48], [8.69, 8.69, 9.13], [1.45, 1.45, 10.85], [0.0, 0.0, 12.55], [1.45, 1.45, 14.27], [0.03, 0.0, 15.96], [1.61, 1.62, 17.78], [0.19, 0.74, 19.71], [1.45, 4.34, 7.48], [8.69, 2.9, 9.13], [1.45, 4.35, 10.85], [0.0, 2.9, 12.55], [1.45, 4.35, 14.27], [0.02, 2.97, 15.98], [1.4, 4.5, 17.59], [1.14, 3.36, 19.77], [1.45, 7.24, 7.48], [8.69, 5.79, 9.13], [1.45, 7.25, 10.85], [0.0, 5.8, 12.55], [1.45, 7.24, 14.27], [8.62, 5.83, 16.0], [1.28, 7.41, 17.81], [8.24, 6.93, 19.78], [4.35, 1.45, 7.48], [2.9, 8.69, 9.13], [4.35, 1.45, 10.85], [2.9, 0.0, 12.55], [4.35, 1.45, 14.27], [2.9, 8.69, 16.05], [4.52, 1.29, 17.8], [2.91, 0.0, 19.6], [4.35, 4.34, 7.48], [2.9, 2.9, 9.13], [4.35, 4.35, 10.85], [2.9, 2.9, 12.55], [4.35, 4.35, 14.27], [2.91, 2.87, 15.95], [4.39, 4.19, 17.59], [3.69, 2.72, 19.71], [4.35, 7.24, 7.48], [2.9, 5.79, 9.13], [4.35, 7.25, 10.85], [2.9, 5.8, 12.55], [4.35, 7.24, 14.27], [2.88, 5.83, 15.95], [4.19, 7.08, 17.79], [2.13, 5.97, 19.7], [7.24, 1.45, 7.48], [5.8, 8.69, 9.13], [7.25, 1.45, 10.85], [5.8, 0.0, 12.55], [7.24, 1.45, 14.27], [5.77, 8.69, 15.96], [7.42, 1.5, 17.6], [5.63, 7.95, 19.71], [7.24, 4.34, 7.48], [5.8, 2.9, 9.13], [7.25, 4.35, 10.85], [5.8, 2.9, 12.55], [7.24, 4.35, 14.27], [5.87, 2.86, 16.01], [7.26, 4.35, 19.43], [6.26, 1.76, 19.78], [7.24, 7.24, 7.48], [5.8, 5.79, 9.13], [7.25, 7.25, 10.85], [5.8, 5.8, 12.55], [7.24, 7.24, 14.27], [5.77, 5.73, 15.98], [7.08, 7.19, 17.6], [4.68, 5.33, 19.77], [4.65, 5.21, 30.98], [2.04, 6.08, 30.98], [3.78, 6.95, 29.25], [2.91, 4.34, 29.2], [4.65, 5.22, 27.28], [2.04, 6.08, 27.28], [3.78, 6.95, 25.4], [2.91, 4.35, 25.38], [4.65, 5.22, 23.43], [2.04, 6.08, 23.44], [3.78, 6.99, 21.61], [2.91, 4.35, 21.53], [6.39, 1.74, 30.98], [3.78, 2.6, 30.98], [5.52, 3.48, 29.25], [4.65, 0.87, 29.2], [6.39, 1.74, 27.28], [3.78, 2.61, 27.28], [5.51, 3.48, 25.4], [4.65, 0.87, 25.38], [6.37, 1.75, 23.43], [3.78, 2.61, 23.44], [5.51, 3.52, 21.62], [4.6, 0.87, 21.51], [1.17, 3.47, 30.98], [7.26, 4.34, 30.98], [0.3, 5.21, 29.25], [8.12, 2.61, 29.2], [1.17, 3.48, 27.28], [7.26, 4.34, 27.28], [0.3, 5.21, 25.4], [8.12, 2.61, 25.38], [1.17, 3.47, 23.43], [7.26, 4.35, 23.42], [0.31, 5.18, 21.62], [8.11, 2.57, 21.51], [2.91, 8.69, 30.98], [0.3, 0.87, 30.98], [2.04, 1.74, 29.25], [1.17, 7.82, 29.2], [2.91, 8.69, 27.28], [0.3, 0.87, 27.28], [2.04, 1.74, 25.4], [1.17, 7.82, 25.38], [2.91, 8.69, 23.46], [0.3, 0.87, 23.44], [2.04, 1.7, 21.61], [1.21, 7.82, 21.51], [8.13, 6.95, 30.98], [5.52, 7.82, 30.98], [7.26, 8.69, 29.25], [6.39, 6.08, 29.2], [8.13, 6.95, 27.28], [5.52, 7.82, 27.28], [7.26, 8.69, 25.4], [6.39, 6.08, 25.38], [8.14, 6.94, 23.43], [5.52, 7.82, 23.44], [7.26, -0.0, 21.67], [6.41, 6.12, 21.51]], "largest_force_eV_per_A": 0.012}, "notes_on_the_results": {"warnings": ["The joined cell has rearranged, moving an atom of Au in CuAu by 1.7 Å, and another search could end elsewhere.", "The calculated cell of CuAu differs in shape from its measured one by over 5%, so the fit and the strains may not be the real crystal's."]}, "run_times": ["structure search with the learned potential PET-MAD and D3 (132 atoms): 200 s on 16 vCPUs (AMD EPYC).", "r²SCAN+rVV10 relaxation of a slab in our DFT code, 7 runs (60 to 132 atoms): 49 to 886 s each on 16 vCPUs (Intel Xeon).", "r²SCAN+rVV10 single point of a slab in our DFT code, 7 runs (60 to 132 atoms): 36 to 1,186 s each on 16 vCPUs (AMD EPYC, Intel Xeon)."]}